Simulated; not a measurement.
{"formula": "Y2ScZn", "space_group": "P4mm", "property": "relaxed structure and formation energy", "method": {"name": "r²SCAN", "program": "dft", "known_error": "On alloys and other crystals with few anions or none in our tests, it missed measured formation enthalpies by 0.05 eV per atom and volumes by 1.5% on average. Its competing phases and elements may have used any of our builds. Put on one zero, their energies agreed within 0.13 meV per atom in nine of ten, but about one magnetic run in fifty ended in another state."}, "notes": ["A learned potential took the relaxation's first steps, and DFT finished it. No distortion of lower symmetry was looked for, except any that an order of spins or orbitals brings, so the crystal may be unstable against one.", "The hull is built from a list of measured and predicted phases of these elements, in the same method. Most of those were relaxed by a learned potential and then loosely by DFT, which in a few left the potential's cell as it was.", "In our tests the cohesive energies of 22 transition metals missed by 0.4 eV per atom on average, and a compound carries its elements' errors in proportion.", "The states at the Fermi level are averaged over about 0.1 eV.", "A label such as Y1 counts that element's sites, in the structure's order.", "The formation energy is relative to hcp Y (ferromagnetic in r²SCAN, unlike the real metal; the moments lower that metal by about 40 meV per Y atom), hcp Sc (ferromagnetic in r²SCAN, unlike the real metal; the moments lower that metal by about 40 meV per Sc atom) and hcp Zn.", "Our list of phases has no other structure of this formula, so none was compared."], "caution": "Some of these results are doubtful; see the notes after them.", "values": {"formation_energy_eV_per_atom": -0.156, "energy_above_hull_meV_per_atom": 58, "cohesive_energy_eV_per_atom": 3.59, "band_gap_eV": 0.0, "states_at_fermi_level_per_eV_per_atom": 0.88, "unenhanced_sommerfeld_coefficient_mJ_per_K2_per_mol_of_atoms": 2.07, "density_g_per_cm3": 4.62, "volume_Å3_per_atom": 25.87, "magnetic_order": "antiferromagnetic", "kind_of_order_is_decided_in_this_method": true, "net_moment_μB_per_formula_unit": 0.0, "dimensions_of_bonding": 3, "is_polar": true, "nearest_neighbours_Å": {"Sc–Zn": 2.88, "Y–Zn": 3.12, "Y–Sc": 3.39}, "neighbours": {"Y1": "4 Zn at 3.12 Å, 1 Sc at 3.39 Å and 8 Y (4 at 3.49 and 4 at 3.66 Å)", "Y2": "4 Sc at 3.45 Å and 8 Y (4 at 3.49 and 4 at 3.66 Å)", "Sc": "4 Zn at 2.88 Å, 5 Y (1 at 3.39 and 4 at 3.45 Å) and 4 Sc at 3.49 Å", "Zn": "4 Sc at 2.88 Å and 4 Y at 3.12 Å"}, "shortest_distances_of_other_pairs_Å": {"Zn–Zn": 3.49}, "lowest_mixture_of_other_formulas": [{"formula": "Sc2Zn", "space_group": "Pnma", "share_of_atoms": 0.375, "formation_energy_eV_per_atom": -0.295, "structure_is_from": "OQMD"}, {"formula": "Y2Zn", "space_group": "Pnma", "share_of_atoms": 0.375, "formation_energy_eV_per_atom": -0.273, "structure_is_from": "OQMD"}, {"formula": "Y", "share_of_atoms": 0.25}], "energy_above_that_mixture_meV_per_atom": 58}, "structure": {"cell": {"a": 3.491, "c": 8.491}, "sites": [["Y", "1a", 0, 0, 0], ["Y", "1b", 0.5, 0.5, 0.3175], ["Sc", "1a", 0, 0, 0.6007], ["Zn", "1b", 0.5, 0.5, 0.7754]], "relaxed_in": "r²SCAN", "before_relaxation": {"source": "a calculated one from the Alexandria database", "space_group": "P4mm", "cell": {"a": 3.489, "c": 8.466}, "sites": [["Y", "1a", 0, 0, 0], ["Y", "1b", 0.5, 0.5, 0.3136], ["Sc", "1a", 0, 0, 0.5984], ["Zn", "1b", 0.5, 0.5, 0.7731]]}}, "notes_on_the_results": {"notes": ["DFT often gives a metal weak moments that the real one lacks, so this one's may not be real.", "In its magnetic order, a distortion strains the crystal by up to 0.3%, which is averaged out in the structure that is given."]}, "run_times": {"relaxation_and_ground_state": ["The learned potential PET-MAD, first guess at the structure, which DFT may not use (4 atoms): 14 s on 4 vCPUs (AMD EPYC).", "r²SCAN single point, 11 runs: from 8 s (4 atoms, 294 k-points, light settings) to 41 s (8 atoms, 144 k-points, spin-polarised, light settings) on 4 vCPUs (AMD EPYC), summing to 4.0 min.", "r²SCAN single point (16 atoms, 72 k-points, spin-polarised, light settings): 20 s on 16 vCPUs (AMD EPYC).", "r²SCAN relaxation (4 atoms, 384 k-points, spin-polarised, 5 steps): 38 s on 4 vCPUs (AMD EPYC).", "r²SCAN relaxation, 4 runs (spin-polarised): from 22 s (8 atoms, 192 k-points, 3 steps) to 1.9 min (8 atoms, 980 k-points, 4 steps) on 16 vCPUs (AMD EPYC), summing to 3.6 min.", "r²SCAN single point with band energies (8 atoms, 980 k-points, bands at 306 k-points, spin-polarised): 1.8 min on 16 vCPUs (AMD EPYC).", "Together these used 1.9 vCPU-hours."]}}